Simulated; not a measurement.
{"formula": "Ba3Sn2Bi2", "space_group": "C2/m", "property": "relaxed structure and formation energy", "method": {"name": "r²SCAN+rVV10", "program": "our DFT code"}, "notes": ["A learned potential took the relaxation's first steps, and DFT finished it. No distortion of lower symmetry was looked for, except any that an order of spins or orbitals brings, so the crystal may be unstable against one.", "The values with spin–orbit coupling rest on a further run, with no atom moved. All the others leave it out.", "The hull is built from a list of measured and predicted phases of these elements, in the same method. Most of those were relaxed by a learned potential and then loosely by DFT, which in a few left the potential's cell as it was.", "Without spin–orbit coupling, which lowers free atoms of Tl, Pb, Bi and Po, the cohesive energy is too high.", "The states at the Fermi level are averaged over about 0.1 eV.", "A label such as Ba1 counts that element's sites, in the structure's order.", "The formation energy is relative to bcc Ba, grey Sn and rhombohedral Bi.", "Our list of phases has no other structure of this formula, so none was compared."], "values": {"formation_energy_eV_per_atom": -0.825, "energy_above_hull_meV_per_atom": 117, "cohesive_energy_eV_per_atom": 3.5, "band_gap_eV": 0.0, "states_at_fermi_level_per_eV_per_atom": 0.28, "unenhanced_sommerfeld_coefficient_mJ_per_K2_per_mol_of_atoms": 0.67, "density_g_per_cm3": 6.45, "volume_Å3_per_atom": 39.24, "magnetic_order": "none", "formation_energy_with_spin_orbit_eV_per_atom": -0.83, "band_gap_with_spin_orbit_eV": 0.0, "states_at_fermi_level_with_spin_orbit_per_eV_per_atom": 0.3, "dimensions_of_bonding": 3, "is_polar": false, "nearest_neighbours_Å": {"Sn–Sn": 2.99, "Bi–Bi": 3.14, "Ba–Sn": 3.57}, "neighbours": {"Ba1": "6 Sn (4 at 3.57 and 2 at 3.92 Å) and 4 Bi at 3.98 Å", "Ba2": "3 Sn (1 at 3.60 and 2 at 3.69 Å), 5 Bi (3 at 3.65 and 2 at 3.71 Å) and 4 Ba (1 at 4.42, 2 at 4.45 and 1 at 4.56 Å)", "Sn": "2 Sn at 2.99 Å, 1 Bi at 3.20 Å and 6 Ba at 3.57 to 3.92 Å", "Bi": "1 Bi at 3.14 Å, 1 Sn at 3.20 Å (Bi–Bi–Sn 107°) and 7 Ba (3 at 3.65, 2 at 3.71 and 2 at 3.98 Å)"}, "lowest_mixture_of_other_formulas": [{"formula": "Ba11Bi10", "space_group": "Immm", "share_of_atoms": 0.462, "formation_energy_eV_per_atom": -1.142, "structure_is_by_analogy": true}, {"formula": "BaSn2", "space_group": "P-3m1", "share_of_atoms": 0.429, "formation_energy_eV_per_atom": -0.726, "structure_is_from": "the Materials Project"}, {"formula": "Ba2Bi3", "space_group": "Immm", "share_of_atoms": 0.11, "formation_energy_eV_per_atom": -0.952, "structure_is_from": "the Materials Project"}], "energy_above_that_mixture_meV_per_atom": 117}, "structure": {"cell": {"a": 12.811, "b": 4.969, "c": 9.155, "beta": 109.5}, "sites": [["Ba", "2a", 0, 0, 0], ["Ba", "4i", 0.1772, 0, 0.6435], ["Sn", "4i", 0.3166, 0, 0.0556], ["Bi", "4i", 0.463, 0, 0.6471]], "relaxed_in": "r²SCAN+rVV10", "before_relaxation": {"source": "a calculated one from the Alexandria database", "space_group": "C2/m", "cell": {"a": 12.917, "b": 5.046, "c": 9.329, "beta": 109.78}, "sites": [["Ba", "2a", 0, 0, 0], ["Ba", "4i", 0.1772, 0, 0.6444], ["Sn", "4i", 0.3165, 0, 0.0551], ["Bi", "4i", 0.4646, 0, 0.6475]]}}, "repeats": [{"of": "relaxation and ground state", "report": ["VASP relaxed Ba₃Sn₂Bi₂ again in r²SCAN+rVV10, from our DFT code's structure but with its own starting spins, with VASP's own PAW files and energies of the elements. Our DFT code's values are in brackets.", "It has space group C2/m, with a = 12.813 Å (12.811 Å), b = 4.976 Å (4.969 Å), c = 9.170 Å (9.155 Å), β = 109.50° (109.50°), and no atom shifted by more than 0.008 Å within the cell.", "Formation energy: −0.824 eV per atom (−0.825).", "Volume: 39.37 Å³ per atom (39.24).", "Gap: 0.00 eV (0.00)."], "run_times": {"this_calculation": ["The learned potential PET-OMat, finite-difference Hessian to precondition DFT's relaxation, 2 runs (7 atoms): 11 to 12 s each on 4 vCPUs (AMD EPYC)."]}}], "notes_on_the_results": {"notes": ["No moments survive from a start with parallel spins.", "It has no gap, as the valence and conduction bands overlap, by at least 0.51 eV.", "With spin–orbit coupling it has no gap, as the valence and conduction bands overlap by at least 0.47 eV. Without it there is none, as they overlap by at least 0.51 eV. The two overlaps come from different k-points, so a change in them needn't all be the coupling's."], "on_the_method": {"known_error": "On compounds with a large volume per atom in our tests, it missed measured formation enthalpies by 0.06 eV per atom and volumes by 1.7% on average. Its competing phases and elements may have used any of our builds. Put on one zero, their energies agreed within 0.13 meV per atom in nine of ten, but about one magnetic run in fifty ended in another state."}}, "run_times": {"relaxation_and_ground_state": ["The learned potential PET-MAD, first guess at the structure, which DFT may not use (7 atoms): 16 s on 4 vCPUs (AMD EPYC).", "Our DFT code, r²SCAN+rVV10 single point, 2 runs (7 atoms): 14 s (120 k-points, light settings) and 15 s (36 k-points, spin-polarised) on 4 vCPUs.", "Our DFT code, r²SCAN+rVV10 single point (7 atoms, 120 k-points, spin-polarised, light settings): 6 s on 16 vCPUs (AMD EPYC).", "Our DFT code, r²SCAN+rVV10 relaxation, 2 runs (7 atoms): 18 s (162 k-points, 9 steps) and 95 s (400 k-points, 5 steps) on 16 vCPUs.", "Our DFT code, r²SCAN+rVV10 single point with band energies, 3 runs (7 atoms, 192 k-points): from 7 s (bands at 30 k-points) to 13 s (bands at 236 k-points) on 16 vCPUs (AMD EPYC), summing to 30 s.", "Our DFT code, r²SCAN+rVV10 single point with density of states (7 atoms, 72 k-points, 576-point k-mesh for the density of states): 10 s on 16 vCPUs (AMD EPYC).", "Our DFT code, r²SCAN+rVV10+SOC single point with density of states (7 atoms, 72 k-points, 576-point k-mesh for the density of states): 26 s on 16 vCPUs (AMD EPYC).", "Our DFT code, r²SCAN+rVV10+SOC single point with band energies (7 atoms, 72 k-points, bands at 12 k-points): 10 s on 16 vCPUs (AMD EPYC).", "Together these used 55 vCPU-minutes."]}}